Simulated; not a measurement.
{"formula": "C12H8CuN8NiO4", "space_group": "C2/c", "property": "relaxed structure and formation energy", "method": {"name": "r²SCAN+rVV10", "program": "dft", "known_error": "On molecular and organic crystals with hydrogen in our tests, none with a Hubbard U, it put 14 formation energies 0.1 eV per atom below their measured enthalpies, and made volumes 5% too small, on average. Its competing phases and elements may have used any of our builds. Put on one zero, their energies agreed within 0.13 meV per atom in nine of ten, but about one magnetic run in fifty ended in another state."}, "notes": ["The hull is built from a list of measured and predicted phases of these elements, in the same method. Most of those were relaxed by a learned potential and then loosely by DFT, which in a few left the potential's cell as it was.", "In our tests the cohesive energies of 22 transition metals missed by 0.4 eV per atom on average, and a compound carries its elements' errors in proportion.", "The formation energy leaves out zero-point energy, which matters with so much hydrogen.", "An organic compound can lie far above the hull and still keep, since its bonds change only over high barriers.", "The groups are judged by their atoms' distances, and leave out bonds to metals.", "A label such as C1 counts that element's sites, in the structure's order.", "Our list of phases has no other structure of this formula, so none was compared.", "r²SCAN makes azides too stable beside N₂. In our tests without dispersion, 11 metal azides all came out below their measured formation enthalpies (Gray and Waddington, 1956, Proc. R. Soc. Lond. A 235, 106), by 0.5 to 1.1 eV for each N₃ group. So an azide can seem stable though the real one would release energy by giving off N₂.", "r²SCAN binds monovalent Cu in oxides too weakly against divalent Cu and the metal, by about 0.1 eV for each Cu atom in our test against measurement. So it makes Cu₂O unstable against CuO and Cu, though the real one is stable.", "Without a U, the gap in r²SCAN+rVV10 of a compound with moments on an open d shell can be several times too narrow.", "r²SCAN+rVV10 can choose the wrong magnetic order, or give one to a crystal that really has none."], "caution": "Some of these results are doubtful; see the notes after them.", "values": {"formation_energy_eV_per_atom": -0.125, "energy_above_hull_meV_per_atom": 295, "cohesive_energy_eV_per_atom": 5.13, "band_gap_eV": 1.34, "gap_is_direct": false, "least_direct_gap_eV": 1.59, "density_g_per_cm3": 1.79, "volume_Å3_per_atom": 12.27, "magnetic_order": "ferromagnetic", "kind_of_order_is_decided_in_this_method": false, "net_moment_μB_per_formula_unit": 3.0, "covalent_groups_of_non_metals_per_formula_unit": {"C6H4NO2": 2, "N3": 2}, "dimensions_of_bonding": 3, "is_polar": false, "nearest_neighbours_Å": {"C–H": 1.08, "N–N": 1.15, "C–O": 1.26, "C–N": 1.34, "C–C": 1.38, "Cu–O": 1.95, "Ni–N": 2.07}, "neighbours": {"Cu": "4 O (2 at 1.95 and 2 at 2.54 Å) and 2 N at 1.98 Å", "Ni": "4 N (2 at 2.07 and 2 at 2.09 Å) and 2 O at 2.08 Å [NiN₄O₂ octahedron, angles 85 to 96°]", "C1 and C3": "1 H at 1.08 Å, 1 N at 1.34 Å and 1 C at 1.38 to 1.39 Å (N–C–C 123°)", "C2": "2 O at 1.26 Å (127° apart) and 1 C at 1.50 Å", "C4 and C6": "1 H at 1.08 Å and 2 C at 1.38 to 1.39 Å (C–C–C 119°)", "C5": "3 C (2 at 1.39 and 1 at 1.50 Å)", "O1": "1 C at 1.26 Å and 1 Cu at 1.95 Å (C–O–Cu 133°)", "O2": "1 C at 1.26 Å, 1 Ni at 2.08 Å (C–O–Ni 128°) and 1 Cu at 2.54 Å", "N1": "1 N at 1.15 Å", "N2": "2 N at 1.15 and 1.21 Å (178° apart)", "N3": "1 N at 1.21 Å, 1 Cu at 1.98 Å and 1 Ni at 2.09 Å", "N4": "2 C at 1.34 Å (118° apart) and 1 Ni at 2.07 Å", "H1, H2, H3 and H4": "1 C at 1.08 Å"}, "shortest_distances_of_other_pairs_Å": {"Cu–Ni": 3.23}, "lowest_mixture_of_other_formulas": [{"formula": "C3H6N6", "space_group": "P2_1/c", "share_of_atoms": 0.368, "formation_energy_eV_per_atom": -0.23}, {"formula": "C", "share_of_atoms": 0.235}, {"formula": "NH4CH2O2N", "space_group": "Ibam", "share_of_atoms": 0.162, "formation_energy_eV_per_atom": -0.731, "structure_is_from": "the Materials Project"}, {"formula": "NiCO3", "space_group": "R-3c", "share_of_atoms": 0.147, "formation_energy_eV_per_atom": -1.456, "structure_is_from": "the Materials Project"}, {"formula": "N2", "space_group": "P4_2/mnm", "share_of_atoms": 0.059, "formation_energy_eV_per_atom": -0.047, "structure_is_from": "the Materials Project"}, {"formula": "Cu", "share_of_atoms": 0.029}], "energy_above_that_mixture_meV_per_atom": 295}, "structure": {"cell": {"a": 12.53, "b": 13.33, "c": 10.387, "beta": 105.84}, "sites": [["Cu", "4a", 0, 0, 0], ["Ni", "4e", 0, 0.1445, 0.25], ["C", "8f", 0.1335, 0.3385, 0.3065], ["C", "8f", 0.1379, 0.0434, 0.817], ["C", "8f", 0.1929, 0.223, 0.1765], ["C", "8f", 0.2113, 0.4082, 0.2914], ["C", "8f", 0.2191, 0.1167, 0.7876], ["C", "8f", 0.2266, 0.2123, 0.8423], ["O", "8f", 0.1043, 0.0647, 0.9178], ["O", "8f", 0.1109, 0.0309, 0.2407], ["N", "8f", 0.0269, 0.2772, 0.5823], ["N", "8f", 0.037, 0.207, 0.5229], ["N", "8f", 0.0492, 0.1346, 0.4584], ["N", "8f", 0.1222, 0.248, 0.2475], ["H", "8f", 0.0772, 0.3556, 0.3662], ["H", "8f", 0.1702, 0.2358, 0.8986], ["H", "8f", 0.1824, 0.1492, 0.1317], ["H", "8f", 0.2165, 0.481, 0.339]], "relaxed_in": "r²SCAN+rVV10", "before_relaxation": {"source": "a measured one from the Crystallography Open Database", "space_group": "C2/c", "cell": {"a": 12.843, "b": 13.229, "c": 10.517, "beta": 104.44}, "sites": [["Cu", "4a", 0, 0, 0], ["Ni", "4e", 0, 0.1469, 0.25], ["C", "8f", 0.1348, 0.3432, 0.3032], ["C", "8f", 0.1367, 0.0411, 0.8162], ["C", "8f", 0.1925, 0.227, 0.1765], ["C", "8f", 0.2121, 0.4117, 0.2894], ["C", "8f", 0.2189, 0.1138, 0.7882], ["C", "8f", 0.2279, 0.2094, 0.8418], ["O", "8f", 0.1046, 0.0625, 0.9167], ["O", "8f", 0.1089, 0.031, 0.2389], ["N", "8f", 0.0308, 0.2783, 0.5826], ["N", "8f", 0.0373, 0.2087, 0.5218], ["N", "8f", 0.044, 0.1359, 0.4553], ["N", "8f", 0.1217, 0.2524, 0.2461], ["H", "8f", 0.089, 0.3614, 0.3554], ["H", "8f", 0.1803, 0.2308, 0.89], ["H", "8f", 0.1873, 0.163, 0.1388], ["H", "8f", 0.2179, 0.474, 0.3315]]}}, "measured": ["Measured at an unlisted temperature: a = 12.843 Å, b = 13.229 Å, c = 10.517 Å and β = 104.44° (Inorganic Chemistry, 2010; COD 4317281). The relaxed volume is 3.5% smaller. In the measured cell, the relaxed fractional coordinates put every atom but H within 0.08 Å of its measured place, and every H within 0.23 Å. A measured place of H is often rough, above all where it was found with X-rays, which hardly see H and put it too near the atom that it is bonded to."], "notes_on_the_results": {"notes": ["DFT reaches this structure both by itself and after a learned potential has taken the relaxation's first steps. No distortion of lower symmetry was looked for, except any that an order of spins or orbitals brings, so the crystal may be unstable against one.", "Another state ties with parallel spins, which are shown by convention.", "Through its 4 O and 2 N, Cu shares edges with 2 Ni. Through its 2 O and 4 N, Ni shares edges with 2 Cu. That count leaves out C.", "The formation energy is relative to fcc Cu, ferromagnetic fcc Ni, graphite, O₂ molecules, N₂ molecules and H₂ molecules.", "The magnetic order is undecided, since the lowest states are too close to rank with confidence.", "The band gap runs from the top of the valence bands at a point near k = (0.48, 0, −0.33) in the majority spin to the bottom of the conduction bands at Γ in the other. At their nearest, the two edges' k-points lie 0.28 Å⁻¹ apart. The least direct gap within one spin lies at Γ. Here k is in the reciprocal axes of the conventional cell."]}, "run_times": {"relaxation_and_ground_state": ["The learned potential PET-OMat, first guess at the structure, which DFT may not use (68 atoms): 26 s on 4 vCPUs (AMD EPYC).", "r²SCAN+rVV10 single point, 18 runs: from 8 s (68 atoms, 8 k-points, light settings) to 79 s (136 atoms, 24 k-points, spin-polarised) on 16 vCPUs, summing to 7.7 min.", "r²SCAN+rVV10 relaxation, 3 runs (68 atoms, spin-polarised): from 19 s (12 k-points, 2 steps) to 59 s (12 k-points, 10 steps) on 16 vCPUs (AMD EPYC), summing to 2.0 min.", "r²SCAN+rVV10 single point, 2 runs (136 atoms, 4 k-points, spin-polarised, light settings): 60 to 67 s each on 16 vCPUs (AMD EPYC).", "r²SCAN+rVV10 single point with band energies, 2 runs (68 atoms, 48 k-points, spin-polarised): 44 s (bands at 15 k-points) and 77 s (bands at 59 k-points) on 16 vCPUs (AMD EPYC).", "Together these used 3.7 vCPU-hours."]}}